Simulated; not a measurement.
{"stack_from_the_bottom_up": "Ru(0001) | 7 atomic planes of Ti(0001) | Ru(0001)", "subject": "The electrical resistance and the adhesion of a thin crystalline layer between two conductors, as at the floor of a via in a chip's wiring.", "series": ["Conductors on both sides of 7 atomic planes of Ti(0001) (what changes is the conductor, and with it the match of the lattices)", "Films of Ti(0001) between two crystals of Ru(0001) (what changes is the film's thickness)"], "method": {"structure": "Plane-wave PAW r²SCAN in our DFT code, at 0 K, with a smooth cutoff centred on 450 eV and no spin–orbit coupling. The slab has 251 atoms and 100 Å², with vacuum beyond it and a dipole correction. Its crystals share one plane lattice, at which each bulk was relaxed along the normal. Each lead's outer planes keep that bulk's spacing, and the upper ones move as one block. The rest was relaxed with 8 k-points in the plane and 0.2 eV of Gaussian smearing, without spin.", "search": "The learned potentials PET-MAD-XS and PET-MAD proposed forms, in 360 relaxations and short anneals. Those varied each crystal's translation and twin, and the number of each lead's atoms at its face (by whole formula units), which come from or go to its bulk. 2 of 2 independent searches ended within 0.01 J/m² of PET-MAD's lowest. r²SCAN relaxed 3 forms, and the lowest that kept both leads' crystals whole is given, whose start PET-MAD had put 0.02 J/m² over its own. The faces, their terminations and orientation, and the repeat were chosen, and not searched. The interfaces were kept sharp, so mixing and reaction weren't tried.", "resistance": "Landauer transmission at zero bias between two semi-infinite perfect crystals, from plane-wave PAW DFT in our DFT code, in r²SCAN, PBEsol and LAK (the meta-GGA of Lebeda, Aschebrock and Kümmel), all on one structure. The junction's potential comes from a slab of 427 atoms, with about 15 Å or more of each crystal, k-points that span 38 Å or more, a Gaussian smearing of 0.1 eV and no search for lower electronic states. Each crystal's potential comes from a bulk run of its own. The plane waves fade out smoothly around 450 eV in r²SCAN, 360 eV in PBEsol and 570 eV in LAK. The conductance per area, G, is averaged over the electrons' energies at 300 K, with the atoms at rest, and is summed over 52 inequivalent k-points in r²SCAN, on a fixed mesh of 10×10. With G₁ and G₂ the perfect crystals' ballistic conductances, the specific resistance is 1/G − (1/G₁ + 1/G₂)/2, a formula that takes the arriving electrons' directions to be randomised. 1 fΩ m² is 10⁻¹⁵ Ω m².", "adhesion": "The work of adhesion parts two materials. A bare lead is left with a perfect, pure face, for which any atoms come from or go to its bulk, and a film stays on its other side. The stack has the same layers from both ends, so only its upper side was parted. Each half keeps the stack's plane lattice, and was shaken and relaxed by r²SCAN, with no search for reconstructions. The energies are single points with 16 k-points and 0.15 eV of smearing, extrapolated to none, each with a search for lower electronic states, which tries other magnetic orders in r²SCAN only. PBEsol and RPBE use r²SCAN's structures, scaled evenly to their own mean volume of the two leads."}, "checks_and_errors": {"resistance": "This method missed its lab check. On sharp joins of 27 pairs of elemental metals, the main method differed from the resistances measured in cold, mostly sputtered multilayers by a factor of 1.8 on average, with 16 too high, and several off by over threefold. A magnet counted by a quarter of the sum of its two spins' resistances. Without the 4 pairs that mix most in those samples the mean factor was 1.6. Where two pairs' measurements differ by over 75%, it ordered them rightly 83% of the time. Through a layer of h-BN it was many orders of magnitude under the one measurement, whose transferred sheet may not have been in clean contact. We found no usable measurement for a conducting liner, a residue or a compound's join. As a second code, SIESTA with TBtrans repeated 88 of our smaller junctions in PBEsol, on the same structures and by the same formula. Of those, 53 had a liner or residue, and 81 were drawn at random. It gave no result on 2 more. It hadn't finished 2 more. Our DFT code's whole resistance differed from SIESTA's by a median 1.9%, and by at most 17%.", "adhesion": "Works of adhesion missed our lab check, on 12 similar pairs, nearly all with Cu. Clean cells at 0 K differed from the measurements, most of which were made hot, by 99% of their size on average (10 too high).", "our_tests_of_these_stacks": "In 12 stacks, longer leads with refined k-points moved the resistance by under 4%, but by 9% through graphene. In eight, denser k-points moved the work by under 1%. Relaxing 4 Å more of each lead moved the work by up to 3%, and the resistance by up to 4% in six joins and by 5, 9 and 21% through three crystalline films. In 11 such stacks drawn at random, a search of twice the effort from another seed found a form over 0.01 J/m² lower once, by 0.08 J/m². The match matters more: Mo(001) | TiN(001) | Mo(001) had about three times the resistance and twice the adhesion with Mo[100] along TiN[110], atom for atom, as with their cube axes aligned, at 8:9 cells.", "limits": "The film has no vacancies or grain boundaries, and its atoms are at rest, so it lacks a real film's own resistivity, and its resistance needn't rise with its thickness. A real liner is often amorphous, off its formula or oxidised. A small repeat has no widely spaced misfit dislocations, and fixes the crystals' orientation and strain."}, "layers_in_r²SCAN": {"lower Ru": {"crystal": "hcp", "surface_cells": 16, "principal_strains_in_the_plane_percent": [-0.7, -0.7], "strain_along_the_normal_percent": 0.4}, "Ti": {"crystal": "hcp", "surface_cells": 13, "principal_strains_in_the_plane_percent": [1.5, 1.5], "height_from_its_lowest_atom_to_its_highest_A": 13.88, "mean_and_largest_distance_of_an_atom_from_its_crystal's_site_A": [0.04, 0.17], "least_angle_between_its_closest_rows_and_those_of_the_crystal_below_deg": 14}, "upper Ru": {"crystal": "hcp", "surface_cells": 16, "principal_strains_in_the_plane_percent": [-0.7, -0.7], "strain_along_the_normal_percent": 0.4, "least_angle_between_its_closest_rows_and_those_of_the_crystal_below_deg": 14}, "atoms_added_to_the_lower_and_the_upper_lead's_perfect_face": [0, 0]}, "resistance": {"by_method": {"r²SCAN": {"specific_resistance_fOhm_m2": 2.71, "conductance_per_fOhm_m2": 0.3023, "perfect_crystal's_ballistic_conductance_per_fOhm_m2": 1.68, "percent_of_channels_reflected": 82.0, "change_in_the_resistance_on_every_other_k_point_percent": 0.2}, "PBEsol": {"specific_resistance_fOhm_m2": 2.49, "conductance_per_fOhm_m2": 0.3243, "perfect_crystal's_ballistic_conductance_per_fOhm_m2": 1.68, "percent_of_channels_reflected": 80.6, "change_in_the_resistance_on_every_other_k_point_percent": 0.6}, "LAK": {"specific_resistance_fOhm_m2": 2.95, "conductance_per_fOhm_m2": 0.2823, "perfect_crystal's_ballistic_conductance_per_fOhm_m2": 1.69, "percent_of_channels_reflected": 83.3, "change_in_the_resistance_on_every_other_k_point_percent": 1.5}}, "range_across_methods_as_percent_of_their_mean": 17.0, "what_it_adds_to_a_via_of_10_by_10_nm_in_r²SCAN_ohm": 27.1}, "adhesion": {"Ti | upper Ru": {"work_of_adhesion_J_m2": {"r²SCAN": 5.03, "PBEsol": 5.31, "RPBE": 4.35}, "work_functions_of_the_parted_faces_in_r²SCAN_eV": {"lower half": 3.97, "upper half": 4.99}}}, "other_low_forms": [{"r²SCAN_energy_over_the_given_form_J_m2": 0.003, "r²SCAN_specific_resistance_fOhm_m2": 2.66}], "with_copper_for_comparison": {"Cu(111) | 7 atomic planes of Ti(0001) | Cu(111)": {"specific_resistance_fOhm_m2": {"r²SCAN": 6.77, "PBEsol": 6.23, "LAK": 7.18}, "work_of_adhesion_J_m2": {"r²SCAN": 3.38, "PBEsol": 3.66, "RPBE": 2.74}}}, "bonds_and_charges_in_r²SCAN": {"lower Ru | Ti": {"spacing_of_the_two_first_layers_A": 2.15, "their_ranges_of_heights_A": [0.26, 0.09], "pairs_of_the_two_materials": {"Ru-Ti": {"shortest_A": 2.3, "within_3.48_A": {"per_nm2": 55.1, "mean_A": 2.91}}}, "atoms_at_the_interface": {"lower Ru": {"Ru": {"atoms": 16}}, "Ti": {"Ti": {"atoms": 13}}}}, "Ti | upper Ru": {"spacing_of_the_two_first_layers_A": 2.15, "their_ranges_of_heights_A": [0.08, 0.15], "pairs_of_the_two_materials": {"Ti-Ru": {"shortest_A": 2.32, "within_3.48_A": {"per_nm2": 47.1, "mean_A": 2.82}}}, "atoms_at_the_interface": {"Ti": {"Ti": {"atoms": 13}}, "upper Ru": {"Ru": {"atoms": 16}}}}, "the leads' deeper relaxed planes": {"lower Ru": {"Ru": {"atoms": 32}}, "upper Ru": {"Ru": {"atoms": 32}}}}, "notes": ["r²SCAN found moments of up to 1.3 μB in the lower half, counting the slab's far faces.", "PBEsol found moments of up to 0.5 μB in the lower half, counting the slab's far faces.", "RPBE found moments of up to 1.1 μB in the lower half, counting the slab's far faces."], "structure": {"about": "The relaxed slab. Its first 32 atoms and its next 32 are perfect crystal, which the lower and the upper lead continue.", "cell_A": [[10.7396, 0.0, 0.0], [-5.3698, 9.3007, 0.0], [0.0, 0.0, 49.0]], "atoms_A": [["Ru", 0.0, 0.0, 8.639], ["Ru", -1.342, 2.325, 8.639], ["Ru", -2.685, 4.65, 8.639], ["Ru", -4.027, 6.976, 8.639], ["Ru", 2.685, 0.0, 8.639], ["Ru", 1.342, 2.325, 8.639], ["Ru", 0.0, 4.65, 8.639], ["Ru", -1.342, 6.976, 8.639], ["Ru", 5.37, 0.0, 8.639], ["Ru", 4.027, 2.325, 8.639], ["Ru", 2.685, 4.65, 8.639], ["Ru", 1.342, 6.976, 8.639], ["Ru", 8.055, 0.0, 8.639], ["Ru", 6.712, 2.325, 8.639], ["Ru", 5.37, 4.65, 8.639], ["Ru", 4.027, 6.976, 8.639], ["Ru", -4.027, 8.526, 6.5], ["Ru", 0.0, 1.55, 6.5], ["Ru", -1.342, 3.875, 6.5], ["Ru", -2.685, 6.2, 6.5], ["Ru", -1.342, 8.526, 6.5], ["Ru", 2.685, 1.55, 6.5], ["Ru", 1.342, 3.875, 6.5], ["Ru", 0.0, 6.2, 6.5], ["Ru", 1.342, 8.526, 6.5], ["Ru", 5.37, 1.55, 6.5], ["Ru", 4.027, 3.875, 6.5], ["Ru", 2.685, 6.2, 6.5], ["Ru", 4.027, 8.526, 6.5], ["Ru", 8.055, 1.55, 6.5], ["Ru", 6.712, 3.875, 6.5], ["Ru", 5.37, 6.2, 6.5], ["Ru", 1.937, 1.347, 39.6], ["Ru", -2.091, 8.322, 39.6], ["Ru", -0.748, 5.997, 39.6], ["Ru", 0.594, 3.672, 39.6], ["Ru", -0.748, 1.347, 39.6], ["Ru", -4.776, 8.322, 39.6], ["Ru", -3.433, 5.997, 39.6], ["Ru", -2.091, 3.672, 39.6], ["Ru", 7.306, 1.347, 39.6], ["Ru", 3.279, 8.322, 39.6], ["Ru", 4.621, 5.997, 39.6], ["Ru", 5.964, 3.672, 39.6], ["Ru", 4.621, 1.347, 39.6], ["Ru", 0.594, 8.322, 39.6], ["Ru", 1.937, 5.997, 39.6], ["Ru", 3.279, 3.672, 39.6], ["Ru", 3.279, 0.572, 41.739], ["Ru", -0.748, 7.547, 41.739], ["Ru", 0.594, 5.222, 41.739], ["Ru", 1.937, 2.897, 41.739], ["Ru", 0.594, 0.572, 41.739], ["Ru", -3.433, 7.547, 41.739], ["Ru", -2.091, 5.222, 41.739], ["Ru", -0.748, 2.897, 41.739], ["Ru", 8.649, 0.572, 41.739], ["Ru", 4.621, 7.547, 41.739], ["Ru", 5.964, 5.222, 41.739], ["Ru", 7.306, 2.897, 41.739], ["Ru", 5.964, 0.572, 41.739], ["Ru", 1.937, 7.547, 41.739], ["Ru", 3.279, 5.222, 41.739], ["Ru", 4.621, 2.897, 41.739], ["Ru", -4.008, 8.571, 15.069], ["Ru", -0.018, 1.651, 15.081], ["Ru", -1.43, 3.878, 15.075], ["Ru", -2.744, 6.195, 15.074], ["Ru", -1.316, 8.481, 15.068], ["Ru", 2.716, 1.561, 15.122], ["Ru", 1.341, 3.91, 15.073], ["Ru", -0.005, 6.168, 15.127], ["Ru", 1.44, 8.493, 15.085], ["Ru", 5.414, 1.471, 15.077], ["Ru", 3.996, 3.858, 15.073], ["Ru", 2.708, 6.181, 15.07], ["Ru", 4.071, 8.598, 15.084], ["Ru", 8.058, 1.552, 14.865], ["Ru", 6.63, 3.804, 15.074], ["Ru", 5.337, 6.214, 15.123], ["Ru", 0.017, 0.017, 12.891], ["Ru", -1.329, 2.343, 12.851], ["Ru", 8.032, 4.656, 12.889], ["Ru", -4.037, 6.988, 12.923], ["Ru", 2.7, 0.001, 12.925], ["Ru", 1.356, 2.325, 12.912], ["Ru", -0.018, 4.648, 12.906], ["Ru", -1.35, 6.96, 12.923], ["Ru", 0.007, 9.276, 12.891], ["Ru", 4.04, 2.311, 12.906], ["Ru", 2.685, 4.65, 12.91], ["Ru", 1.336, 6.965, 12.914], ["Ru", 2.695, 9.282, 12.852], ["Ru", 6.693, 2.326, 12.85], ["Ru", 5.363, 4.66, 12.91], ["Ru", 4.033, 6.992, 12.908], ["Ru", -4.02, 8.528, 10.781], ["Ru", 0.012, 1.554, 10.77], ["Ru", -1.348, 3.888, 10.77], ["Ru", -2.693, 6.206, 10.781], ["Ru", -1.344, 8.516, 10.781], ["Ru", 2.687, 1.549, 10.784], ["Ru", 1.341, 3.877, 10.783], ["Ru", -0.002, 6.198, 10.784], ["Ru", 1.34, 8.513, 10.771], ["Ru", 5.361, 1.537, 10.771], ["Ru", 4.025, 3.873, 10.783], ["Ru", 2.687, 6.2, 10.783], ["Ru", 4.041, 8.523, 10.772], ["Ru", 8.055, 1.549, 10.75], ["Ru", 6.702, 3.883, 10.769], ["Ru", 5.368, 6.203, 10.784], ["Ti", -0.547, 3.711, 17.248], ["Ti", 7.306, 4.478, 17.23], ["Ti", 4.346, 5.069, 17.241], ["Ti", 1.441, 5.883, 17.241], ["Ti", -1.458, 6.562, 17.2], ["Ti", 6.382, 7.237, 17.202], ["Ti", 3.464, 7.866, 17.246], ["Ti", 0.466, 8.736, 17.228], ["Ti", 3.039, 0.104, 17.2], ["Ti", 0.188, 0.687, 17.23], ["Ti", 8.007, 1.523, 17.162], ["Ti", 5.041, 2.323, 17.243], ["Ti", 2.18, 2.952, 17.236], ["Ti", 1.01, 4.176, 19.558], ["Ti", -1.879, 4.881, 19.546], ["Ti", 5.956, 5.584, 19.526], ["Ti", 3.082, 6.286, 19.56], ["Ti", 0.176, 7.018, 19.529], ["Ti", -2.716, 7.734, 19.487], ["Ti", 5.134, 8.437, 19.545], ["Ti", 2.247, 9.15, 19.509], ["Ti", 4.707, 0.583, 19.54], ["Ti", 1.826, 1.298, 19.524], ["Ti", -1.061, 2.021, 19.505], ["Ti", 6.769, 2.721, 19.504], ["Ti", 3.868, 3.436, 19.56], ["Ti", -0.651, 3.673, 21.834], ["Ti", 7.189, 4.385, 21.817], ["Ti", 4.307, 5.112, 21.844], ["Ti", 1.411, 5.824, 21.845], ["Ti", -1.476, 6.548, 21.829], ["Ti", 6.377, 7.25, 21.828], ["Ti", 3.476, 7.975, 21.836], ["Ti", 0.597, 8.683, 21.825], ["Ti", 3.06, 0.101, 21.829], ["Ti", 0.175, 0.826, 21.825], ["Ti", 8.024, 1.531, 21.796], ["Ti", 5.137, 2.246, 21.833], ["Ti", 2.24, 2.959, 21.845], ["Ti", 1.002, 4.155, 24.131], ["Ti", -1.895, 4.871, 24.118], ["Ti", 5.962, 5.583, 24.119], ["Ti", 3.065, 6.31, 24.131], ["Ti", 0.178, 7.02, 24.126], ["Ti", -2.716, 7.739, 24.11], ["Ti", 5.131, 8.453, 24.123], ["Ti", 2.235, 9.169, 24.126], ["Ti", 4.714, 0.573, 24.123], ["Ti", 1.822, 1.295, 24.128], ["Ti", -1.069, 2.002, 24.115], ["Ti", 6.786, 2.725, 24.116], ["Ti", 3.885, 3.437, 24.124], ["Ti", -0.651, 3.676, 26.405], ["Ti", 7.199, 4.391, 26.403], ["Ti", 4.303, 5.111, 26.407], ["Ti", 1.41, 5.822, 26.423], ["Ti", -1.475, 6.538, 26.401], ["Ti", 6.367, 7.259, 26.401], ["Ti", 3.48, 7.975, 26.419], ["Ti", 0.588, 8.686, 26.417], ["Ti", 3.062, 0.102, 26.421], ["Ti", 0.181, 0.818, 26.424], ["Ti", 8.019, 1.527, 26.403], ["Ti", 5.132, 2.247, 26.408], ["Ti", 2.244, 2.956, 26.435], ["Ti", 1.005, 4.143, 28.723], ["Ti", -1.874, 4.863, 28.693], ["Ti", 5.955, 5.615, 28.686], ["Ti", 3.073, 6.302, 28.725], ["Ti", 0.167, 7.013, 28.732], ["Ti", -2.705, 7.689, 28.691], ["Ti", 5.135, 8.457, 28.721], ["Ti", 2.232, 9.171, 28.747], ["Ti", 4.701, 0.578, 28.717], ["Ti", 1.824, 1.289, 28.747], ["Ti", -1.107, 2.018, 28.696], ["Ti", 6.767, 2.709, 28.696], ["Ti", 3.927, 3.471, 28.709], ["Ti", -0.599, 3.74, 30.996], ["Ti", 7.183, 4.399, 30.96], ["Ti", 4.395, 5.17, 31.028], ["Ti", 1.482, 5.864, 31.026], ["Ti", -1.459, 6.461, 31.035], ["Ti", 6.315, 7.302, 31.002], ["Ti", 3.433, 8.001, 31.037], ["Ti", 0.575, 8.637, 31.036], ["Ti", -2.353, 9.247, 31.009], ["Ti", 0.033, 0.912, 31.018], ["Ti", 7.955, 1.567, 31.043], ["Ti", 5.142, 2.14, 31.012], ["Ti", 2.397, 3.0, 31.025], ["Ru", 3.318, 0.668, 33.209], ["Ru", -0.746, 7.602, 33.131], ["Ru", 0.518, 5.198, 33.148], ["Ru", 1.857, 2.88, 33.279], ["Ru", 0.681, 0.509, 33.221], ["Ru", -3.38, 7.537, 33.165], ["Ru", -2.122, 5.199, 33.165], ["Ru", -0.775, 2.837, 33.177], ["Ru", 8.699, 0.522, 33.15], ["Ru", 4.649, 7.5, 33.135], ["Ru", 5.981, 5.219, 33.165], ["Ru", 7.306, 2.921, 33.146], ["Ru", 5.998, 0.624, 33.162], ["Ru", 1.922, 7.544, 33.182], ["Ru", 3.204, 5.201, 33.135], ["Ru", 4.595, 2.966, 33.173], ["Ru", 1.944, 1.343, 35.377], ["Ru", -2.078, 8.338, 35.346], ["Ru", -0.756, 6.015, 35.325], ["Ru", 0.572, 3.68, 35.373], ["Ru", -0.741, 1.328, 35.354], ["Ru", -4.775, 8.302, 35.352], ["Ru", -3.433, 6.0, 35.333], ["Ru", -2.086, 3.667, 35.338], ["Ru", 7.329, 1.343, 35.327], ["Ru", 3.284, 8.305, 35.317], ["Ru", 4.606, 5.985, 35.324], ["Ru", 5.965, 3.671, 35.335], ["Ru", 4.643, 1.36, 35.356], ["Ru", 0.599, 8.336, 35.318], ["Ru", 1.917, 5.998, 35.329], ["Ru", 3.267, 3.679, 35.359], ["Ru", 3.291, 0.573, 37.473], ["Ru", -0.743, 7.549, 37.455], ["Ru", 0.584, 5.23, 37.463], ["Ru", 1.932, 2.901, 37.481], ["Ru", 0.593, 0.561, 37.474], ["Ru", -3.427, 7.543, 37.46], ["Ru", -2.092, 5.223, 37.458], ["Ru", -0.757, 2.89, 37.467], ["Ru", 8.648, 0.561, 37.456], ["Ru", 4.619, 7.538, 37.46], ["Ru", 5.962, 5.222, 37.458], ["Ru", 7.307, 2.895, 37.458], ["Ru", 5.974, 0.575, 37.46], ["Ru", 1.934, 7.548, 37.46], ["Ru", 3.272, 5.229, 37.456], ["Ru", 4.624, 2.904, 37.464]]}, "run_times": ["r²SCAN relaxation of a bulk crystal, in our DFT code, 2 runs (2 atoms): 5 to 7 s each on 8 vCPUs (AMD EPYC).", "r²SCAN relaxation of the bulk crystals on their common plane lattice, in our DFT code (2 atoms): 16 s on 16 vCPUs (AMD EPYC).", "search for the stack's forms with the learned potentials PET-MAD-XS and PET-MAD, 2 runs (251 atoms): 1,055 to 1,158 s each on 16 vCPUs (AMD EPYC).", "r²SCAN relaxation of the stack, in our DFT code, 3 runs (251 atoms): 51 to 85 s each on one H100.", "r²SCAN single point, in our DFT code, 4 runs (171 to 251 atoms): 163 to 436 s each on one H100.", "r²SCAN relaxation of one of the parted halves, in our DFT code, 2 runs (171 atoms): 35 to 62 s each on one H100.", "PBEsol relaxation of a bulk crystal, in our DFT code (2 atoms): 10 s on 8 vCPUs (AMD EPYC).", "PBEsol single point, in our DFT code, 2 runs (171 to 251 atoms): 91 to 93 s each on one H100.", "RPBE relaxation of a bulk crystal, in our DFT code (2 atoms): 7 s on 8 vCPUs (AMD EPYC).", "RPBE single point, in our DFT code, 2 runs (171 to 251 atoms): 67 to 89 s each on one H100.", "r²SCAN relaxation of one of the parted halves, in our DFT code (80 atoms): 272 s on 16 vCPUs (Intel Xeon).", "r²SCAN single point, in our DFT code (80 atoms): 1,960 s on 16 vCPUs (Intel Xeon).", "PBEsol single point, in our DFT code (80 atoms): 816 s on 16 vCPUs (AMD EPYC).", "RPBE single point, in our DFT code (80 atoms): 957 s on 16 vCPUs (AMD EPYC).", "r²SCAN transmission in our DFT code, 2 runs (427 atoms): 287 to 289 s each on one H100.", "PBEsol transmission in our DFT code (427 atoms): 245 s on one H100.", "LAK transmission in our DFT code (427 atoms): 407 s on one H100."]}